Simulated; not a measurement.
{"formula": "CsTl2SrCl5", "space_group": "Immm", "property": "effective masses", "method": {"name": "r²SCAN+rVV10 without spin–orbit coupling or phonons, as the bare bands' conductivity masses, averaged over each edge's carriers at 300 K", "program": "The DFT code and BoltzTraP2 26.3.1", "known_error": "Without spin–orbit coupling, masses in compounds of Tl, Pb, Bi, Po or At can be far off, and in our tests on two lead chalcogenides were about four times the measured ones or more."}, "notes": ["A carrier's mass is the harmonic mean over directions.", "The distance to the next band is the least at one k-point, among the states within 0.1 eV of the edge.", "Spin–orbit coupling on its heavy atoms can change the masses markedly.", "Coordinates of k are in the reciprocal axes of the conventional cell.", "The remaining notes are on the crystal's structure and ground state.", "Without spin–orbit coupling, the gap in r²SCAN+rVV10 of a halide of Tl or Pb is typically about 10% too narrow.", "With spin–orbit coupling a gap in r²SCAN+rVV10 is usually too narrow, so it needn't be nearer the real one than the gap without."], "structure": {"cell": {"a": 5.452, "b": 7.606, "c": 15.412}, "sites": [["Cs", "2a", 0, 0, 0], ["Tl", "4j", 0.5, 0, 0.2887], ["Sr", "2c", 0.5, 0.5, 0], ["Cl", "2d", 0.5, 0, 0.5], ["Cl", "8l", 0, 0.2549, 0.365]], "relaxed_in": "r²SCAN+rVV10", "starting_structure": "a calculated one from the Alexandria database"}, "values": {"electron_mass_mₑ": 2.0, "electron_masses_by_direction_mₑ": {"along a": 1.3, "along c": 1.9, "along b": 6.0}, "electron_density_of_states_mass_mₑ": 4.6, "effective_density_of_conduction_states_at_300_K_per_cm3": 2.5e+20, "conduction_bottom_at": "near k = (0.4, 0, 0)", "distance_to_the_next_conduction_band_eV": 0.04, "hole_mass_mₑ": 1.2, "hole_masses_by_direction_mₑ": {"along c": 0.5, "along b": 2.8, "along a": 5.8}, "hole_density_of_states_mass_mₑ": 1.8, "effective_density_of_valence_states_at_300_K_per_cm3": 6.3e+19, "valence_top_at": "zone-boundary point k = (0, 0, 1)", "distance_to_the_next_valence_band_eV": 0.38}, "ground_state": {"method": "r²SCAN+rVV10", "program": "dft", "energy_above_hull_meV_per_atom": 86, "magnetic_order": "none"}, "notes_on_the_results": {"notes": ["The conduction band comes within 0.02 eV of its bottom at the zone-boundary point k = (0, 0, 1) too."]}, "run_times": {"this_property": ["r²SCAN+rVV10 single point with band energies, 2 runs (9 atoms, 36 k-points): 11 s (bands at 1 k-point) and 16 s (bands at 34 k-points) on 4 vCPUs (Intel Xeon).", "r²SCAN+rVV10 single point with band energies, 5 runs (9 atoms, 36 k-points): from 7 s (bands at 208 k-points) to 25 s (bands at 320 k-points) on 16 vCPUs, summing to 82 s.", "BoltzTraP2, band interpolation and Boltzmann transport (9 atoms, 5 bands, 663 irreducible k-points): 15 s on 4 vCPUs (Intel Xeon).", "Together these used 25 vCPU-minutes."]}}